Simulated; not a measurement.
{"formula": "MnIrSn", "space_group": "F-43m", "property": "an error bar on a formation energy", "method": {"name": "BEEF-vdW's ensemble, starting from the crystal as relaxed in r²SCAN", "program": "VASP 6.6.1", "settings": {"compare": "elements"}, "run_in": "BEEF-vdW", "as_run": ["Energies in BEEF-vdW, by VASP. Each spread is one standard deviation over its ensemble of functionals, with the structures and densities held.", "The crystal was relaxed again in BEEF-vdW, from its ground state's magnetic order, and its volume grew by 3.0%."], "by_quantity": ["formation energy: BEEF-vdW, with its ensemble's spread"], "in_general": "The crystal, its elements and competing phases are relaxed in BEEF-vdW, a trained functional with an ensemble of variants (Wellendorff et al., 2012). Of our 124 nonmagnetic compounds, 65% had a measured enthalpy within one spread. BEEF-vdW's formation enthalpies were 0.18 eV per atom too shallow for insulators, 0.12 for carbides, nitrides and borides, and about right for intermetallics. The spread misses errors that all variants share, as in NiO. VASP gives the energies, their parts, forces and stresses, and ASE makes the ensemble's members from the parts. Our own scripts step the structures to their minima, take differences between phases, and work out the members' spread and shares."}, "notes": ["Energies in BEEF-vdW, by VASP. Each spread is one standard deviation over its ensemble of functionals, with the structures and densities held.", "It wasn't set against any competing phase.", "All the ensemble's functionals are GGAs, so its spread leaves out what a U or exact exchange would do to d or f electrons with moments. Our 124 test compounds had no moments."], "structure": {"cell": {"a": 6.136}, "sites": [["Mn", "4a", 0, 0, 0], ["Ir", "4c", 0.25, 0.25, 0.25], ["Sn", "4b", 0.5, 0.5, 0.5]], "relaxed_in": "r²SCAN", "starting_structure": "a calculated one from the Open Quantum Materials Database"}, "values": {"formation_energy_in_BEEF-vdW_in_eV_per_atom": -0.154, "spread_of_the_formation_energy_over_BEEF-vdW's_ensemble_in_eV_per_atom": 0.169}, "notes_on_the_results": {"notes": ["The crystal was relaxed again in BEEF-vdW, from its ground state's magnetic order, and its volume grew by 3.0%.", "Formation energy: −0.154 eV per atom, with a spread of 0.169, from α-Mn (space group I-43m, taken as ferrimagnetic, unlike the real metal), fcc Ir (space group Fm-3m) and grey Sn (space group Fd-3m)."], "on_the_method": {"uncertainty_of_the_calculation": {"formation energy": "0.17 eV per atom"}}}, "run_times": {"this_calculation": ["VASP, BEEF-vdW single point, 2 runs (6 atoms, spin-polarised): 45 s (49 k-points, light settings) and 4.2 min (500 k-points) on 16 vCPUs.", "The learned potential PET-OMat, finite-difference Hessian to precondition DFT's relaxation (6 atoms): 12 s on 4 vCPUs (AMD EPYC).", "VASP, BEEF-vdW relaxation (6 atoms, 196 k-points, spin-polarised, 3 steps): 3.4 min on 16 vCPUs (Intel Xeon).", "VASP, BEEF-vdW single point with its error ensemble, 3 runs: from 21 s (1 atom, 19×19×19 k-mesh) to 4.4 min (6 atoms, 500 k-points, spin-polarised) on 16 vCPUs, summing to 5.2 min.", "VASP, BEEF-vdW single point with its error ensemble (29 atoms, 6×6×6 k-mesh, spin-polarised): 30 min on 32 vCPUs (AMD EPYC).", "Together these used 20 vCPU-hours."]}}